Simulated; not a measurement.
{"material": "amorphous Ge₇Se₅₅Te₃₈", "nominal_atomic_percent": {"Ge": 7.0, "Se": 55.0, "Te": 38.0}, "how_its_cells_were_made": "A learned potential (a NEP) cooled 6 melts of about 100 atoms (starting temperature 1200 K) at 0.7 K/ps, under 0.3 GPa, and another, PET-MAD, annealed them. VASP, in r²SCAN+rVV10 without spin, then relaxed each glass's atoms and volume at 0 K. The melts were cooled under a load, which was chosen to bring six trial glasses near their measured densities. So fast a quench leaves more disorder than a real glass has, and the composition may really crystallise or unmix.", "cell": "Number 4 of 6. One cell's values scatter about the glass's.", "atoms_in_the_cell": {"Ge": 7, "Se": 55, "Te": 38}, "structure": {"method": "A learned potential's quench, last relaxed in r²SCAN+rVV10 by our DFT code.", "cubic_cell_side_angstrom": 14.865, "positions_angstrom": {"Ge": [[5.62, 2.87, 14.75], [10.92, 6.7, 11.54], [6.61, 4.84, 2.11], [0.4, 11.84, 14.47], [7.91, 7.97, 3.12], [14.18, 9.86, 1.58], [9.52, 10.4, 0.81]], "Se": [[7.12, 1.22, 13.97], [0.05, 13.6, 6.61], [14.29, 4.35, 10.2], [8.85, 4.39, 2.78], [10.25, 5.59, 6.03], [9.34, 12.14, 4.66], [4.1, 7.91, 13.86], [0.64, 7.03, 7.21], [10.72, 9.53, 13.86], [6.36, 14.32, 4.54], [10.47, 13.67, 9.16], [1.32, 4.06, 8.84], [9.6, 6.54, 2.19], [13.05, 7.42, 12.33], [3.28, 4.79, 10.01], [12.28, 1.45, 7.64], [3.66, 2.49, 13.52], [12.2, 5.3, 7.35], [6.85, 6.43, 7.76], [0.99, 4.84, 13.2], [10.39, 7.51, 9.3], [7.37, 9.44, 1.31], [3.2, 9.86, 12.75], [6.61, 0.26, 8.02], [12.41, 8.47, 2.3], [0.32, 13.05, 12.44], [12.33, 1.03, 11.54], [2.34, 12.42, 0.82], [13.75, 7.98, 5.91], [0.02, 3.71, 2.98], [6.71, 11.12, 12.91], [5.97, 6.63, 3.53], [10.83, 10.2, 2.86], [5.4, 2.82, 2.31], [6.36, 5.16, 14.63], [5.49, 14.39, 11.35], [13.36, 12.06, 1.1], [5.57, 6.26, 11.26], [9.15, 12.62, 0.03], [3.71, 8.26, 1.22], [0.16, 14.67, 8.69], [14.04, 0.23, 4.92], [8.12, 8.94, 5.32], [4.98, 10.41, 11.36], [5.67, 13.0, 1.13], [10.16, 0.55, 10.72], [3.33, 12.68, 6.33], [0.32, 9.46, 14.31], [3.16, 9.48, 8.89], [1.07, 9.88, 3.23], [2.34, 4.77, 0.26], [10.89, 4.37, 11.36], [10.73, 13.93, 3.94], [10.85, 11.91, 10.81], [0.8, 0.21, 13.69]], "Te": [[14.4, 10.34, 5.21], [14.66, 10.32, 10.69], [8.99, 5.35, 8.71], [2.75, 0.95, 2.98], [2.49, 0.95, 9.39], [1.53, 11.48, 8.81], [9.63, 1.31, 4.44], [7.94, 5.11, 11.46], [4.49, 13.21, 3.45], [12.13, 10.19, 9.47], [0.51, 14.05, 3.01], [13.31, 3.31, 6.24], [1.61, 6.77, 1.66], [12.76, 5.9, 0.56], [9.76, 1.6, 7.16], [3.61, 4.26, 5.58], [9.17, 2.67, 13.41], [1.65, 6.05, 4.89], [5.3, 11.04, 6.01], [4.77, 2.74, 10.68], [6.81, 11.64, 8.65], [13.65, 3.65, 13.95], [7.59, 12.82, 11.26], [6.27, 8.08, 9.62], [14.45, 7.02, 10.22], [3.24, 14.67, 14.43], [10.52, 8.56, 6.05], [12.53, 4.67, 3.06], [4.51, 13.71, 9.0], [11.03, 1.88, 0.4], [3.59, 8.86, 6.47], [9.04, 7.61, 13.05], [14.58, 1.9, 1.19], [2.81, 1.6, 5.7], [12.16, 14.69, 13.74], [7.95, 13.73, 2.09], [10.94, 11.44, 6.6], [5.98, 2.68, 8.04]]}}, "density": {"method": "The volume that VASP's r²SCAN+rVV10 gave after the learned potential's quench.", "known_error": "It was about 4% under the measured density in 32 chalcogenide glasses and films.", "g_per_cm3": 4.9}, "thermal_conductivity": {"method": "Calculated by the harmonic theory of Allen and Feldman, in r²SCAN+rVV10 without spin, by our plane-wave PAW DFT code. That relaxed the cell's atoms again at its volume, to 0.003 eV/Å, and found its force constants by perturbation theory, at 300 eV and Γ. They were interpolated to 4×4×4 wavevectors, with the long-ranged forces of the Born charges. A mode's diffusivity sums its couplings to the others by the heat flux, and we gave that sum's delta function a Gaussian's standard deviation of 0.31 meV, which is four spacings of the lower half of the modes. The modes have Bose–Einstein statistics, and the structure is frozen at every temperature. Anharmonicity, the long free paths of sound waves, any electrons' heat and a film's interfaces are left out.", "known_error": "It usually reads low, and it failed its check on changes. For about 35 chalcogenide glasses and films at room temperature, it gave a median of about 0.75 of the measured value, and 0.6 to 1.15 for eight in ten. Most bulk selenides read about 0.7, as did Ge₂Sb₂Te₅, the best-measured film, while one laboratory's films and two Te-rich glasses mostly read high. It followed the changes among bulk Ge–Ga–Se glasses, but among like tellurides it did worse than assuming none. Other temperatures are unchecked, and many such glasses soften or crystallise below 600 K.", "at_300_k_w_per_m_k": 0.13, "along_x_y_and_z_at_300_k_w_per_m_k": [0.128, 0.14, 0.121], "by_temperature_w_per_m_k": {"100 K": 0.122, "150 K": 0.127, "200 K": 0.128, "250 K": 0.129, "300 K": 0.13, "400 K": 0.13, "500 K": 0.131, "600 K": 0.131}}, "dielectric_response": {"method": "Perturbation theory in r²SCAN+rVV10 by our DFT code, on one shifted k-point, with the ions' part from the harmonic modes at Γ. One soft mode can dominate that part in a cell.", "known_error": "These weren't checked against measurements, and defect levels in a quenched cell's gap can inflate them. In 99 chalcogenide cells the electronic constant was a median 6% above that of a method in VASP, and the static one 9%. In this cell, the program warned that the k-points may be too few for this response.", "electronic_dielectric_constant": 11.8, "static_dielectric_constant": 26.8, "mean_born_charges_e": {"Ge": 2.53, "Se": -0.85, "Te": 0.76}}, "run_times": ["r²SCAN+rVV10 relaxation, perturbation theory with a field and Allen–Feldman sums in our DFT code (100 atoms): 3,281 s on 16 vCPUs (AMD EPYC)."]}